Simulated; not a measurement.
{"title": "First ligand exchange, on α-cristobalite SiO₂(101) with 4.9 single silanols per nm²: SiF₄ binds at O–H and loses F as HF", "sort": "first ligand exchange", "process": "Steps of this sort occur in a precursor's half-cycle of atomic layer deposition. These molecules and this surface are one of many combinations that were calculated for comparison, and need not be a working process.", "equation": "O–H* + SiF₄ → O–SiF₃* + HF", "notation": "A star marks what is bound to the surface.", "surface": "α-cristobalite SiO₂(101) with 4.9 single silanols per nm²", "molecules": ["SiF₄, silicon tetrafluoride", "HF, hydrogen fluoride"], "series": [{"series": "on several surfaces: SiF₄ binds at X–H and loses F as HF", "what_changes": "the surface", "here": "α-cristobalite SiO₂(101) with 4.9 single silanols per nm²"}, {"series": "on α-cristobalite SiO₂(101) with 4.9 single silanols per nm²: MF₄ binds at O–H and loses F as HF", "what_changes": "the central atom M", "here": "Si"}, {"series": "on α-cristobalite SiO₂(101) with 4.9 single silanols per nm²: SiL₄ binds at O–H and loses L as HL", "what_changes": "the ligand L", "here": "F"}], "method": {"slab": "The slab was cut from the bulk crystal, with two sheets of tetrahedra. Its lowest layers are held at the bulk's places, and their cut bonds are capped with H. Its top was annealed with the learned potential PET-MAD-S 1.6, and r²SCAN+rVV10 then chose among several forms. The cell has r²SCAN+rVV10's own lattice constants. For this record DFT relaxed all but the 40 held atoms of the slab's 112 (Si₃₂H₁₆O₆₄), in a periodic cell of 12.86 by 12.86 Å at 99° (1.63 nm²) that is 25 Å high. Any DFT that went into making the slab beforehand, as for its lattice constants, was done in our DFT code, another plane-wave PAW code.", "dft": "Plane-wave PAW DFT in VASP 6.6.1, with a cutoff of 500 eV, the Γ point alone, Gaussian smearing of 0.01 eV and a dipole correction. Each gas is one molecule in a box, at the same cutoff. The PAW datasets are VASP's F_GW_new, H_GW, O_GW_new and Si, whose projectors are applied in real space on slabs. Structures were converged on r²SCAN+rVV10's own forces, to 0.03 eV/Å unless a doubt says otherwise, by our optimiser, in which a learned potential only chooses the next point. Each energy is then a single point from a fresh start, with its total moment held at a whole number. Where a closed shell on a slab had orbitals that polarise easily, or a narrow gap, a start with opposed moments was tried too, and a triplet if that won, if the gap was narrow or, in r²SCAN+rVV10, if one atom had filled and empty levels close together. A molecule with a small gap was tried at other total moments. Other methods began from r²SCAN+rVV10's moments, and on a slab kept an open shell's total. The lowest state is given, and that search can miss a lower one. The values in HSE06-D3(BJ), rev-vdW-DF2 and RPBE are such single points on r²SCAN+rVV10's structures, and not those methods' own minima or saddles. RPBE has no dispersion term, so can put a state that dispersion binds, as it does a large adsorbed molecule, far too high. Short launches in RPBE start each run, seed its spins, and print the charges of r²SCAN+rVV10's orbitals, which they then hold still. Their energies and forces, of which VASP can warn, aren't used.", "search": "Paths were searched with the potential PET-MAD (PET-MAD-S 1.6, learned from r²SCAN without spin), with D3(BJ) added. From 8 choices of reacting atoms it relaxed 199 poses with the bonds half made, tried to climb from 32 of them to saddles, and drove the bonds from 20 other starts, and found 51 paths, repeats included. The choices were of these sorts: at an OH bonded to one Si, with that group's own hydrogen; at an OH bonded to one Si, whose proton is passed on by an OH bonded to one Si. A second learned potential made 165 further searches for saddles and relaxed 200 poses of the adsorbed gas. The path that is given began as the second potential's proposal. 8 of the lowest paths were then tried in DFT. The record gives one that runs downhill from the gas if there is one, and otherwise the lowest, preferring those without side reactions. Each saddle has a negative curvature in DFT, and was followed down on both sides. A lower path, or another reaction altogether, may exist. Any barrier between the gas and the path's start wasn't searched for in DFT.", "clusters": "A value “on a cluster” is the slab's in HSE06-D3(BJ), plus the named method's less HSE06-D3(BJ)'s on H8F4O2Si3, which is cut from each structure around the reacting atoms, with H on its 6 cut bonds. A gas is its own cluster. Those runs are PySCF's, all-electron and scalar-relativistic (X2C), with density fitting and no counterpoise correction. The functionals are in x2c-TZVPPall with added diffuse functions, and the VV10 and rVV10 terms are evaluated on densities that were converged without them. CCSD(T) is on restricted Hartree–Fock orbitals in x2c-TZVPPall, with a frozen core, and without the empty natural orbitals that MP2 and HSE06 hardly fill. MP2 adds those orbitals and the step to x2c-QZVPPall with diffuse functions, without extrapolating. Whatever the cluster leaves out, such as most of a molecule's binding by dispersion, stays the hybrid's. As a test of the cut, the change from r²SCAN+rVV10 to HSE06-D3(BJ) in the barrier differs by 0.02 eV between cluster and slab, or 2% of that value. In six other cases, ωB97M-V's values on a cluster lay a mean 0.07 eV (6%) from its values on the whole slab in our DFT code, mostly binding more, and 0.19 eV (25%) for one adsorption.", "zero_point_terms": "They are harmonic, from the vibrations of 11 atoms at and around the reacting bonds, with all the others held. Each is for r²SCAN+rVV10's own states, and needn't suit a method whose value is between others. DFT's are from central differences of 0.03 Å, which soften the turning of an X–H, so that a free H₂'s or HF's reads up to about 200i cm⁻¹. "}, "known_errors": ["This sort of step missed our check against measurements. Against 4 measured apparent activation energies, of silanes with silica's OH and of water with Al–CH₃, with zero-point terms added, r²SCAN+rVV10 was off by 0.27 eV on average (31% of their mean size), and too low in 2. On the same structures the error was 0.26 eV (30%) in HSE06-D3(BJ), 0.28 eV (33%) in rev-vdW-DF2, 0.48 eV (56%) in RPBE. Of 5 differences over 0.3 eV between those cases, r²SCAN+rVV10 had the right sign in 3, and was off by 0.45 eV (55%) on average. One reference was measured in supercritical CO₂, and one is our slope through two measured rates. No barrier of a metal precursor, or on a nitride, was checked. As a rough test of energies, one molecule's ligand exchanges in r²SCAN+rVV10 released this share of a whole cycle's measured heat, which includes the film's condensation: 72% for Al₂O₃. These checks, and any counts of repeated searches, are from calculations in our DFT code, another code. On our DFT code's structures for 81 cases, VASP's barriers and energies differed from that code's by a mean 0.016 eV in r²SCAN+rVV10 (1.4% of their mean size), by 0.009 eV or less in HSE06-D3(BJ) and RPBE (under 1%), and by 0.031 eV in rev-vdW-DF2 (3%). In the 38 quickest of 64 cases that were repeated whole, r²SCAN+rVV10's values differed by a median 0.013 eV (1%). But three of those searches ended with another path or site, and had values up to fourfold, or 1.5 eV, apart.", "In 97 random steps of this kind, searched with one potential, a second search with twice the tries found a path more than 0.1 eV lower, or one with no barrier, in 16, where barriers averaged 0.9 eV. Three slower ones hadn't ended, and neither search can find a mechanism that wasn't among its routes.", "In our DFT code, a finer k-mesh moved barriers and reaction energies by under 0.01 eV on average (under 1%), and by 0.17 eV at most.", "Energies are electronic ones, extrapolated to no smearing, with no zero-point, thermal or entropy terms and no spin–orbit coupling. They hold for this slab and coverage, and the slab's size wasn't varied for this case."], "reacting_bonds": {"site_and_mechanism": "at an OH bonded to one Si, whose proton is passed on by an OH bonded to one Si", "bonds_to_form": ["H101–F114", "Si113–O105", "H109–O97"], "bonds_to_break": ["O97–H101", "Si113–F114", "O105–H109"]}, "outcome": "One saddle was found on the path.", "values": [{"quantity": "barrier", "definition": "The energy of the saddle less that of the path's start.", "eV": {"r²SCAN+rVV10": 0.79, "CCSD(T) on a cluster": 1.0, "HSE06-D3(BJ)": 0.86, "rev-vdW-DF2": 0.77, "RPBE": 1.24, "ωB97M-V on a cluster": 0.88}, "agreement": "The slab's 3 methods with dispersion span 0.09 eV, or 11% of r²SCAN+rVV10's value.", "zero_point_term_to_add_eV": {"r²SCAN+rVV10": -0.05}}, {"quantity": "saddle's energy from the gas", "definition": "The energy of the saddle less that of the reactants apart. It's negative where the saddle lies below the gas's level.", "eV": {"r²SCAN+rVV10": 0.44, "CCSD(T) on a cluster": 0.7, "HSE06-D3(BJ)": 0.54, "rev-vdW-DF2": 0.52, "RPBE": 1.31, "ωB97M-V on a cluster": 0.54}, "agreement": "The slab's 3 methods with dispersion agree on the sign, and span 0.10 eV, or 23% of r²SCAN+rVV10's value. RPBE, without dispersion, has the same sign as r²SCAN+rVV10.", "zero_point_term_to_add_eV": {"r²SCAN+rVV10": -0.03}}, {"quantity": "reverse barrier", "definition": "The energy of the saddle less that of the path's end.", "eV": {"r²SCAN+rVV10": 0.77, "CCSD(T) on a cluster": 0.99, "HSE06-D3(BJ)": 0.87, "rev-vdW-DF2": 0.71, "RPBE": 1.08, "ωB97M-V on a cluster": 0.88}, "agreement": "The slab's 3 methods with dispersion span 0.16 eV, or 21% of r²SCAN+rVV10's value.", "zero_point_term_to_add_eV": {"r²SCAN+rVV10": -0.02}}, {"quantity": "largest rise", "definition": "Each method's own largest rise from one state to a later one, between the reactants and the products, among the states that it calculated. In r²SCAN+rVV10 it's from the path's start to the saddle.", "eV": {"r²SCAN+rVV10": 0.79, "CCSD(T) on a cluster": 1.0, "HSE06-D3(BJ)": 0.86, "rev-vdW-DF2": 0.77, "RPBE": 1.31, "ωB97M-V on a cluster": 0.88}, "agreement": "The slab's 3 methods with dispersion span 0.09 eV, or 11% of r²SCAN+rVV10's value.", "zero_point_term_to_add_eV": {"r²SCAN+rVV10": -0.05}}, {"quantity": "adsorption energy", "definition": "The energy of the path's start less that of the reactants apart. It's negative where the gas binds, before it reacts. Places near the reacting sites were searched, and DFT also began from the lowest pose of a separate search over the whole face.", "eV": {"r²SCAN+rVV10": -0.35, "CCSD(T) on a cluster": -0.31, "HSE06-D3(BJ)": -0.31, "rev-vdW-DF2": -0.25, "RPBE": 0.08, "ωB97M-V on a cluster": -0.34}, "agreement": "The slab's 3 methods with dispersion agree on the sign, and span 0.10 eV, or 29% of r²SCAN+rVV10's value. RPBE, without dispersion, has the opposite sign to r²SCAN+rVV10.", "zero_point_term_to_add_eV": {"r²SCAN+rVV10": 0.03}}, {"quantity": "reaction energy", "definition": "The energy of the products apart less that of the reactants apart. It's negative where the step releases energy. The surface after was relaxed from this path's end, and may not be in its lowest form.", "eV": {"r²SCAN+rVV10": 0.1, "CCSD(T) on a cluster": 0.01, "HSE06-D3(BJ)": -0.01, "rev-vdW-DF2": 0.14, "RPBE": 0.28, "ωB97M-V on a cluster": 0.02}, "agreement": "The slab's 3 methods with dispersion lie on both sides of zero, and span 0.15 eV. RPBE, without dispersion, has the same sign as r²SCAN+rVV10.", "zero_point_term_to_add_eV": {"r²SCAN+rVV10": -0.08}}, {"quantity": "reaction energy to the lowest product found", "definition": "The same equation's energy, to the lowest product of a separate search over sites and conformers, which a learned potential proposed and DFT relaxed. No path to that product was calculated. This case's series take this value. Its route or site, before it relaxed: at an OH bonded to one Si, with that group's own hydrogen. In it O105 is bonded to Si113 and Si81; Si113 is bonded to F116, F115, F117 and O105.", "eV": {"r²SCAN+rVV10": 0.03, "HSE06-D3(BJ)": -0.05, "rev-vdW-DF2": 0.07, "RPBE": 0.25}, "agreement": "The slab's 3 methods with dispersion disagree on the sign, and span 0.12 eV."}, {"quantity": "reaction energy before anything leaves", "definition": "The energy of the path's end less that of the reactants apart.", "eV": {"r²SCAN+rVV10": -0.33, "CCSD(T) on a cluster": -0.3, "HSE06-D3(BJ)": -0.33, "rev-vdW-DF2": -0.2, "RPBE": 0.24, "ωB97M-V on a cluster": -0.33}, "agreement": "The slab's 3 methods with dispersion agree on the sign, and span 0.13 eV, or 39% of r²SCAN+rVV10's value. RPBE, without dispersion, has the opposite sign to r²SCAN+rVV10.", "zero_point_term_to_add_eV": {"r²SCAN+rVV10": 0.0}}, {"quantity": "desorption energy of what leaves", "definition": "The energy of the products apart less that of the path's end. It includes the surface's relaxation afterwards, and no barrier to it was searched for.", "eV": {"r²SCAN+rVV10": 0.43, "CCSD(T) on a cluster": 0.31, "HSE06-D3(BJ)": 0.32, "rev-vdW-DF2": 0.34, "RPBE": 0.04, "ωB97M-V on a cluster": 0.35}, "agreement": "The slab's 3 methods with dispersion agree on the sign, and span 0.11 eV, or 26% of r²SCAN+rVV10's value. RPBE, without dispersion, has the same sign as r²SCAN+rVV10.", "zero_point_term_to_add_eV": {"r²SCAN+rVV10": -0.08}}], "rate_constants": {"about": "log₁₀ of rates in s⁻¹ over one saddle at one site, by harmonic transition-state theory. Each takes its method's energies, and r²SCAN+rVV10's quantum vibrations of the atoms that the zero-point terms cover, with those under 50 cm⁻¹ raised to that. The spread is that of the methods with dispersion. It isn't the whole error, since tunnelling, other paths, anharmonic motion and the other atoms' entropy are left out. None is given where a barrier is too low for the theory, or from a molecule that the method binds by under 3kT. They haven't been checked against measurements, and aren't rates of growth or etching.", "tables": [{"of": "From the gas over the saddle. It's for a free site and an ideal gas at 1 Torr, and holds while adsorbed molecules mostly desorb again. None is given where they would mostly fill the site.", "rates": [{"celsius": 100, "log10_per_second": {"r²SCAN+rVV10": -5.3, "CCSD(T) on a cluster": -8.8, "HSE06-D3(BJ)": -6.7, "rev-vdW-DF2": -6.3, "RPBE": -17.1, "ωB97M-V on a cluster": -6.7}, "spread_in_decades": 3.5}, {"celsius": 200, "log10_per_second": {"r²SCAN+rVV10": -4.1, "CCSD(T) on a cluster": -6.8, "HSE06-D3(BJ)": -5.2, "rev-vdW-DF2": -4.9, "RPBE": -13.4, "ωB97M-V on a cluster": -5.2}, "spread_in_decades": 2.7}, {"celsius": 300, "log10_per_second": {"r²SCAN+rVV10": -3.3, "CCSD(T) on a cluster": -5.5, "HSE06-D3(BJ)": -4.2, "rev-vdW-DF2": -4.0, "RPBE": -11.0, "ωB97M-V on a cluster": -4.2}, "spread_in_decades": 2.2}, {"celsius": 400, "log10_per_second": {"r²SCAN+rVV10": -2.7, "CCSD(T) on a cluster": -4.6, "HSE06-D3(BJ)": -3.5, "rev-vdW-DF2": -3.3, "RPBE": -9.2, "ωB97M-V on a cluster": -3.5}, "spread_in_decades": 1.9}]}, {"of": "From the path's start over the saddle. The molecule can desorb instead, so this doesn't rank gases by how readily they react.", "rates": [{"celsius": 100, "log10_per_second": {"r²SCAN+rVV10": 1.3, "CCSD(T) on a cluster": -1.6, "HSE06-D3(BJ)": 0.4, "rev-vdW-DF2": 1.6, "RPBE": null, "ωB97M-V on a cluster": 0.0}, "spread_in_decades": 3.2}, {"celsius": 200, "log10_per_second": {"r²SCAN+rVV10": 3.3, "CCSD(T) on a cluster": 1.0, "HSE06-D3(BJ)": 2.6, "rev-vdW-DF2": 3.5, "RPBE": null, "ωB97M-V on a cluster": 2.3}, "spread_in_decades": 2.5}, {"celsius": 300, "log10_per_second": {"r²SCAN+rVV10": 4.6, "CCSD(T) on a cluster": 2.7, "HSE06-D3(BJ)": 4.0, "rev-vdW-DF2": 4.8, "RPBE": null, "ωB97M-V on a cluster": 3.8}, "spread_in_decades": 2.1}, {"celsius": 400, "log10_per_second": {"r²SCAN+rVV10": 5.5, "CCSD(T) on a cluster": 3.9, "HSE06-D3(BJ)": 5.0, "rev-vdW-DF2": 5.6, "RPBE": null, "ωB97M-V on a cluster": 4.8}, "spread_in_decades": 1.7}]}, {"of": "Backwards from the path's end over the saddle. The molecule can desorb instead, so this doesn't rank gases by how readily they react.", "rates": [{"celsius": 100, "log10_per_second": {"r²SCAN+rVV10": 1.2, "CCSD(T) on a cluster": -1.8, "HSE06-D3(BJ)": -0.2, "rev-vdW-DF2": 2.0, "RPBE": null, "ωB97M-V on a cluster": -0.3}, "spread_in_decades": 3.8}, {"celsius": 200, "log10_per_second": {"r²SCAN+rVV10": 3.1, "CCSD(T) on a cluster": 0.8, "HSE06-D3(BJ)": 2.1, "rev-vdW-DF2": 3.8, "RPBE": null, "ωB97M-V on a cluster": 2.0}, "spread_in_decades": 3.0}, {"celsius": 300, "log10_per_second": {"r²SCAN+rVV10": 4.4, "CCSD(T) on a cluster": 2.5, "HSE06-D3(BJ)": 3.5, "rev-vdW-DF2": 5.0, "RPBE": null, "ωB97M-V on a cluster": 3.5}, "spread_in_decades": 2.5}, {"celsius": 400, "log10_per_second": {"r²SCAN+rVV10": 5.3, "CCSD(T) on a cluster": 3.7, "HSE06-D3(BJ)": 4.6, "rev-vdW-DF2": 5.8, "RPBE": null, "ωB97M-V on a cluster": 4.5}, "spread_in_decades": 2.1}]}]}, "notes": ["HSE06-D3(BJ)'s exact exchange is on VASP's coarser grid (PRECFOCK = Fast). "], "states": {"about": "All of these are r²SCAN+rVV10's, unless a key names another method. An atom's number is its place in the cell, and a bonded neighbour is any atom within about 1.3 times the sum of the covalent radii, which at a saddle can be a mere contact. Energies count from the surface before the step, with any arriving gas far away. An imaginary wavenumber is from DFT's curvature along a direction that the optimiser's model gave, so its size is roughly a lower limit. Stiff vibrations are the harmonic ones above 1300 cm⁻¹, of the atoms around the reacting bonds alone. A slab's gap and edges are those of the whole thin slab at its k-points, surface states and underside included, so they aren't the material's own. Where a molecule has no bound empty level, its LUMO is a state of its box. The dipole is the whole cell's, and is positive where its positive end is on top. Bader's charges are from VASP's smooth valence density, in basins that critic2 found, and in tests lay up to 0.23 e from those of our DFT code (about 6% of Si's, and 10% of H's). ", "in_order": [{"state": "the surface before the step", "is": "a minimum", "lengths_Å": {"H109–O97": 2.53, "O97–H101": 0.97, "O105–H109": 0.96}, "stiff_vibrations_per_cm": [3696, 3772], "bonded_neighbours_Å": {"O97": "H101 0.97, Si73 1.63", "H101": "O97 0.97", "O105": "H109 0.96, Si81 1.63", "H109": "O105 0.96"}, "bader_charges_e": {"O97": -1.5, "H101": 0.69, "O105": -1.47, "H109": 0.68}, "gap_eV": {"r²SCAN+rVV10": 6.71, "HSE06-D3(BJ)": 7.75}, "band_edges_from_the_vacuum_eV": {"r²SCAN+rVV10": {"highest_filled": -8.31, "lowest_empty": -1.59}, "HSE06-D3(BJ)": {"highest_filled": -9.19, "lowest_empty": -1.44}}, "dipole_e_Å": -0.1}, {"state": "the arriving gas", "is": "a molecule of SiF₄", "lengths_Å": {"Si113–F114": 1.56}, "bonded_neighbours_Å": {"Si113": "F117 1.56, F114 1.56, F116 1.56, F115 1.56", "F114": "Si113 1.56"}, "bader_charges_e": {"Si113": 3.3, "F114": -0.82}, "homo_lumo_gap_eV": {"r²SCAN+rVV10": 10.53, "HSE06-D3(BJ)": 11.53}}, {"state": "the path's start", "is": "a minimum", "energy_eV": -0.35, "lengths_Å": {"H101–F114": 4.5, "Si113–O105": 2.79, "H109–O97": 2.34, "O97–H101": 0.97, "Si113–F114": 1.57, "O105–H109": 0.97}, "stiff_vibrations_per_cm": [3688, 3717], "bonded_neighbours_Å": {"O97": "H101 0.97, Si73 1.64", "H101": "O97 0.97", "O105": "H109 0.97, Si81 1.63", "H109": "O105 0.97", "Si113": "F116 1.56, F115 1.57, F117 1.57, F114 1.57", "F114": "Si113 1.57"}, "bader_charges_e": {"O97": -1.49, "H101": 0.69, "O105": -1.48, "H109": 0.69, "Si113": 3.29, "F114": -0.83, "sum over the atoms from the gas": -0.01}, "gap_eV": {"r²SCAN+rVV10": 6.66, "HSE06-D3(BJ)": 7.7}, "dipole_e_Å": -0.04}, {"state": "the saddle", "is": "a saddle", "energy_eV": 0.44, "lengths_Å": {"H101–F114": 1.4, "Si113–O105": 1.69, "H109–O97": 1.03, "O97–H101": 1.05, "Si113–F114": 1.77, "O105–H109": 1.62}, "angles_deg": {"O97–H101–F114": 144, "Si113–F114–H101": 124, "F114–Si113–O105": 88, "H109–O105–Si113": 111, "H101–O97–H109": 93, "O105–H109–O97": 156}, "imaginary_wavenumber_per_cm": 231, "stiff_vibrations_per_cm": [1615, 2463, 2816], "bonded_neighbours_Å": {"O97": "H109 1.03, H101 1.05, Si73 1.71", "H101": "O97 1.05", "O105": "Si81 1.65, Si113 1.69", "H109": "O97 1.03", "Si113": "F116 1.58, F115 1.62, F117 1.65, F114 1.77, O105 1.69", "F114": "Si113 1.77"}, "bader_charges_e": {"O97": -1.49, "H101": 0.74, "O105": -1.59, "H109": 0.71, "Si113": 3.3, "F114": -0.82}, "gap_eV": {"r²SCAN+rVV10": 6.62, "HSE06-D3(BJ)": 7.76}, "dipole_e_Å": -0.69}, {"state": "the path's end", "is": "a minimum", "energy_eV": -0.33, "lengths_Å": {"H101–F114": 0.94, "Si113–O105": 1.58, "H109–O97": 0.96, "O97–H101": 1.8, "Si113–F114": 2.84, "O105–H109": 3.34}, "stiff_vibrations_per_cm": [3682, 3774], "bonded_neighbours_Å": {"O97": "H109 0.96, Si73 1.64", "H101": "F114 0.94", "O105": "Si113 1.58, Si81 1.62", "H109": "O97 0.96", "Si113": "F116 1.56, F115 1.58, F117 1.58, O105 1.58", "F114": "H101 0.94"}, "bader_charges_e": {"O97": -1.46, "H101": 0.77, "O105": -1.62, "H109": 0.67, "Si113": 3.28, "F114": -0.79}, "gap_eV": {"r²SCAN+rVV10": 6.62, "HSE06-D3(BJ)": 7.71}, "dipole_e_Å": -0.38}, {"state": "the surface after the step", "is": "a minimum", "lengths_Å": {"Si113–O105": 1.58, "H109–O97": 0.96, "O105–H109": 3.15}, "stiff_vibrations_per_cm": [3818], "bonded_neighbours_Å": {"O97": "H109 0.96, Si73 1.62", "O105": "Si113 1.58, Si81 1.63", "H109": "O97 0.96", "Si113": "F116 1.56, F117 1.58, F115 1.58, O105 1.58"}, "bader_charges_e": {"O97": -1.47, "O105": -1.62, "H109": 0.67, "Si113": 3.28}, "gap_eV": {"r²SCAN+rVV10": 6.51, "HSE06-D3(BJ)": 7.57}, "band_edges_from_the_vacuum_eV": {"r²SCAN+rVV10": {"highest_filled": -8.15, "lowest_empty": -1.64}, "HSE06-D3(BJ)": {"highest_filled": -9.08, "lowest_empty": -1.51}}, "dipole_e_Å": -0.11}, {"state": "the leaving gas", "is": "a molecule of HF", "lengths_Å": {"H101–F114": 0.92}, "stiff_vibrations_per_cm": [4049], "bonded_neighbours_Å": {"H101": "F114 0.92", "F114": "H101 0.92"}, "bader_charges_e": {"H101": 0.75, "F114": -0.75}, "homo_lumo_gap_eV": {"r²SCAN+rVV10": 9.72, "HSE06-D3(BJ)": 10.73}}]}, "structures": {"about": "Positions in Å of the reacting groups and the atoms that hold them, with the vacuum along +z. The slab is periodic in its plane, so two bonded atoms may be printed a cell apart. The minima and saddles are r²SCAN+rVV10's.", "the path's start": "Si73 4.95 7.49 12.36; Si81 5.05 12.25 12.75; O97 5.17 8.23 13.81; H101 6.07 8.18 14.16; O105 4.86 11.49 14.19; H109 4.95 10.53 14.17; Si113 3.58 12.26 16.55; F114 3.03 10.85 16.14; F115 2.81 12.67 17.85; F116 5.10 12.23 16.89; F117 3.22 13.34 15.47", "the saddle": "Si73 4.88 7.51 12.29; Si81 5.05 12.12 12.74; O97 5.02 8.51 13.66; H101 4.80 8.57 14.69; O105 4.91 11.07 14.00; H109 5.08 9.53 13.55; Si113 4.28 11.18 15.57; F114 4.66 9.47 15.76; F115 2.74 10.73 15.80; F116 5.23 11.49 16.79; F117 3.84 12.75 15.33", "the path's end": "Si73 4.90 7.40 12.37; Si81 5.13 12.30 12.79; O97 4.96 8.02 13.89; H101 6.01 8.90 15.06; O105 4.94 11.69 14.27; H109 4.16 8.44 14.22; Si113 4.11 11.56 15.61; F114 6.08 9.52 15.76; F115 3.32 10.19 15.66; F116 4.95 11.74 16.91; F117 3.00 12.69 15.67"}, "run_times": ["search for the step's paths with the learned potential PET-MAD and D3(BJ) (117 atoms): 4,779 s on 16 vCPUs (AMD EPYC).", "first guesses at the step's saddles with the learned potential PET-MAD and D3(BJ) (117 atoms): 671 s on 16 vCPUs (AMD EPYC).", "searches for saddles and their ends with a learned potential, and not DFT, 3 runs (117 atoms): 21 to 283 s each on one shared H100.", "relaxations with a learned potential, and not DFT, 2 runs (115 to 117 atoms): 31 to 55 s each on one shared H100.", "checks of the proposed structures with the learned potential PET-MAD and D3(BJ), 2 runs (117 atoms): 28 to 421 s each on 8 vCPUs (AMD EPYC).", "search for the lowest product with the learned potential PET-MAD and D3(BJ) (117 atoms): 566 s on 16 vCPUs (AMD EPYC).", "single points of a molecule or a capped cluster in HSE06-D3(BJ), ωB97M-V, r²SCAN+rVV10, in a triple-zeta basis, in PySCF, 7 runs (2 to 17 atoms): 10 to 169 s each on 8 vCPUs (AMD EPYC, Intel Xeon).", "CCSD(T) of a molecule or a capped cluster in a triple-zeta basis, with MP2 in a quadruple-zeta one, in PySCF, 3 runs (2 to 12 atoms): 7 to 44 s each on 8 vCPUs (Intel Xeon).", "CCSD(T) of a molecule or a capped cluster in a triple-zeta basis, with MP2 in a quadruple-zeta one, in PySCF, 4 runs (15 to 17 atoms): 539 to 788 s each on 16 vCPUs (AMD EPYC, Intel Xeon)."]}